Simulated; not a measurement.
{"formula": "LiTaO2", "space_group": "P6_3/mmc", "property": "point defect", "of": {"defect": "F on O's site"}, "method": {"name": "HSE06 supercell at one k-point, with the atoms held where r²SCAN left them after a search in PBEsol, and corrected for its size", "program": "VASP 6.6.1, with our DFT code for the band gap and the permittivities, and pydefect 0.10.1 for the correction", "known_error": "Twenty donors' levels were 0.13 eV from measured ones on average, but the eight deeper than 0.1 eV were 0.3 off and the worst 1.2."}, "notes": ["Charges from +1 to −3 were calculated, in a supercell of 96 atoms whose images lie 10.0 Å apart. There, at one mean-value k-point, away from Γ, VASP relaxed 19 defect structures with PBEsol, and then, with r²SCAN, the best at each charge that the defect held. A relaxation stops, often at its first step in the second functional, once it is predicted to gain under 4 meV more in the first or 8 meV in the second, and that gain is counted. One that runs out of steps may have up to 50 meV left. The size correction (after Kumagai and Oba) uses a static permittivity of 8.7 to 16.7 by axis.", "The study in r²SCAN has these doubts. A charge more negative than −1 would be unusual for this defect, and isn't counted. Its last electrons may be trapped on the host's atoms beside it. Whether a charge more negative than −1 is stable isn't known, since that turns on an energy that this method can't give. The hybrid ran only on its structures, so a level beside a charge of −2 isn't settled here either.", "Only the nearest neighbours are listed, so longer bonds may be left out.", "In such a compound of Ta, HSE06's gap may be too wide as well as too narrow, and the levels' depths err with it.", "The remaining notes are on the crystal's structure and ground state.", "The gap in r²SCAN is typically 20 to 30% too narrow, by our tests.", "With spin–orbit coupling a gap in r²SCAN is usually too narrow, so it needn't be nearer the real one than the gap without."], "caution": "Some of these results are doubtful; see the notes after them.", "structure": {"cell": {"a": 2.891, "c": 10.48}, "sites": [["Li", "2a", 0, 0, 0], ["Ta", "2c", "1/3", "2/3", 0.25], ["O", "4f", "1/3", "2/3", 0.6227]], "relaxed_in": "r²SCAN", "starting_structure": "a calculated one from the Alexandria database"}, "values": {"host_band_gap_eV": 2.69, "stable_charges": [1, -1], "further_charges_may_be_stable": true, "transition_levels": [{"charges": "+1/-1", "above_valence_band_eV": 1.48, "below_conduction_band_eV": 1.22}]}, "ground_state": {"method": "r²SCAN", "program": "our DFT code", "energy_above_hull_meV_per_atom": 0, "magnetic_order": "none"}, "notes_on_the_results": {"notes": ["VASP then ran HSE06 on five of the defect's structures and on the perfect cell, with the atoms held. Those are the states that were stable in r²SCAN or might become so, and the hybrid hasn't tested any other charge. The valence-band top is the perfect cell's highest level, moved by r²SCAN's step from its k-point to the true top, and the gap of 2.7 eV is HSE06's by our DFT code. These values leave out spin–orbit coupling, which narrows the ground state's gap by 0.22 eV.", "As the Fermi level rises through the gap, the defect's charge seems to go from +1 to −1, then −2. (+1/−1) lies 1.48 eV above the valence-band top and 1.22 eV below the conduction-band bottom. It takes more than one electron at once, but there the charge 0 lies 0.01 eV higher, so near that a negative U isn't shown. (−1/−2) isn't settled, and came out 2.61 eV above the valence-band top and 0.09 eV below the conduction-band bottom.", "Counting from the valence-band top, the study from r²SCAN's energies, in the same gap, has (+1/0) at 1.39 eV; (0/−1) at 1.46 eV; (−1/−2) at 2.51 eV. Not all of that study's levels are settled.", "At a charge of +1, it has 3 Li at 2.15 Å and 3 Ta at 2.28 Å, where O had 3 Li at 2.11 Å and 3 Ta at 2.14 Å. At a charge of −1, it has 3 Li at 1.79 to 2.05 Å and 1 Ta at 2.26 Å, where O had 3 Li at 2.11 Å and 3 Ta at 2.14 Å (of which 2 Ta are now 2.89 Å away), and lies 0.8 Å off the site. At a charge of −2, with one unpaired electron and 63% of the atoms' spin on two Ta, it has 3 Li at 1.77 to 1.97 Å and 1 Ta at 2.28 Å, where O had 3 Li at 2.11 Å and 3 Ta at 2.14 Å (of which 2 Ta are now 2.97 Å away), and lies 0.9 Å off the site.", "That near the conduction-band bottom, and at so high a charge, (−1/−2) may not lie in the gap at all, given the error of the correction for the cell's size."]}, "run_times": {"this_property": ["Our DFT code, r²SCAN single point (8 atoms, 192 k-points): 3 s on 4 vCPUs (Intel Xeon 6975P-C).", "Our DFT code, HSE06 single point with band energies (8 atoms, 192 k-points, bands at 3 k-points): 24 s on 16 vCPUs (AMD EPYC).", "Our DFT code, r²SCAN single point with band energies (8 atoms, 300 k-points, bands at 4 k-points): 6 s on 4 vCPUs (AMD EPYC).", "Our DFT code, r²SCAN DFPT Γ-point phonons, permittivity and Born charges with their ground state (8 atoms, 243 k-points, further k-points of its own for the field's response): 12 s on 16 vCPUs (AMD EPYC).", "pydefect, finite-size charge corrections, 24 runs: 2 to 3 s each on 4 vCPUs, summing to 50 s.", "Its runs, timed or not, include those on the perfect crystal, and the semilocal search for the defect's structures."]}}